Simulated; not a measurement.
{"formula": "Co6BP", "space_group": "C2", "property": "orbital make-up of the electronic states", "method": {"name": "r²SCAN, with Löwdin's projections of the states", "program": "our DFT code", "known_error": "In our tests on 61 crystals, our DFT code and VASP agreed within 0.05 eV on a centre and 1 point on a share nine times in ten, but another choice of orbitals often changes a share by 10 to 60% of itself, and typically moves a centre by 0.1 eV, or by 0.3 for an early metal's d and 0.7 for a metal's p."}, "notes": ["Our DFT code projects the states on free atoms' orbitals, made orthogonal by Löwdin's method, and our own script averages over energy, so counts and shares are approximate.", "A shell's centre is the mean energy of the middle 80% of its filled states, over all its element's atoms, and its marks are the means around their 10% and 90% points. Its count includes its share of the bonds, so a formally empty shell has one too.", "Energies are from the Fermi level, and states are counted down to −12 eV, or −17 for B 2p and P 3p. A shell may have gaps between its marks, so its centre is a mean and needn't be a level. Weight in a distant band can pull a mark far out, and the centre too.", "Densities of states are of both spins, and are converged to about 5%, except beside narrow peaks and in dips. Those at the Fermi level are averaged over about 0.1 eV, so beside a steep edge they take in its tail.", "The rest of the states lies in shells that aren't named, such as most elements' outer s, or in no orbital, as between the atoms. Most metals' empty p shells aren't projected on, so their neighbours' counts and shares take in part of that weight.", "The remaining notes are on the crystal's structure and ground state.", "r²SCAN puts the magnetic metals Cr, Fe and Co too low in energy beside many of their compounds, so one that has been made can seem unstable, most of all where that element is among its competing phases.", "r²SCAN can give a metal moments that are too large, or that the real one lacks, and can choose the wrong order."], "values": {"filled_shells": {"Co 3d": {"electrons_per_atom": 7.8, "centre_eV": -2.68, "lower_mark_eV": -5.1, "upper_mark_eV": -0.8}, "B 2p": {"electrons_per_atom": 2.8, "centre_eV": -4.7, "lower_mark_eV": -7.3, "upper_mark_eV": -1.9}, "P 3p": {"electrons_per_atom": 3.8, "centre_eV": -6.19, "lower_mark_eV": -8.0, "upper_mark_eV": -2.6}}, "states_at_the_fermi_level_per_eV_per_atom": 0.58, "mean_states_per_eV_per_atom_in_ranges_from_the_fermi_level": {"−1.5 to 0 eV": 0.96, "−0.3 to 0 eV": 0.79, "0 to 0.3 eV": 0.62, "0 to 1.5 eV": 0.77}, "shares_at_the_fermi_level_percent": {"Co 3d": 86, "P 3p": 4, "B 2p": 3, "the rest": 7}, "states_at_the_fermi_level_per_eV_per_atom_of_its_element": {"Co 3d": 0.67, "B 2p": 0.14, "P 3p": 0.19}}, "structure": {"cell": {"a": 12.041, "b": 4.278, "c": 8.339, "beta": 132.4}, "sites": [["Co", "4c", 0.0292, 0, 0.3856], ["Co", "4c", 0.0797, 0.2333, 0.9683], ["Co", "4c", 0.1, 0.7709, 0.1928], ["Co", "4c", 0.1383, 0.4789, 0.6492], ["Co", "4c", 0.1717, 0.7484, 0.952], ["Co", "4c", 0.208, 0.2744, 0.4025], ["B", "4c", 0.0222, 0.5077, 0.3133], ["P", "4c", 0.2105, 0.9846, 0.7474]], "relaxed_in": "r²SCAN", "starting_structure": "a calculated one from the Materials Project"}, "ground_state": {"method": "r²SCAN", "program": "our DFT code", "energy_above_hull_meV_per_atom": 72, "magnetic_order": "ferromagnetic"}, "notes_on_the_results": {"notes": ["Within 1.5 eV of the Fermi level the density of states, per eV and atom and averaged over about 0.1 eV, is highest (1.64) at the lower end of that range. Within 1.5 eV of the Fermi level it is lowest (0.40) at the upper end of that range."]}, "run_times": {"this_property": ["Our DFT code, r²SCAN single point with density of states (16 atoms, 9×9×9 k-mesh, 17×17×17 k-mesh for the density of states, spin-polarised): 23 min on 16 vCPUs (Intel Xeon)."]}}